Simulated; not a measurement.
{"material": "amorphous In₅₀Ga₃₁W₁₉ oxide", "nominal_atomic_percent": {"Ga": 11.13, "In": 17.95, "O": 64.09, "W": 6.82}, "how_its_cells_were_made": "The learned potential PET-MAD-S 1.6 cooled 6 melts of about 102 atoms (starting temperature 2900 to 3600 K) at 64 to 80 K/ps, with its pressure corrected to DFT's, to 45% of their starting temperature, and then to 300 K in a few ps. VASP, in r²SCAN+rVV10 without spin, then relaxed each glass's atoms and volume at 0 K. Springs kept the hot anions from pairing. So fast a quench leaves more disorder than a real glass has, and the composition may really crystallise or unmix.", "cell": "Number 1 of 6. One cell's values scatter about the glass's.", "atoms_in_the_cell": {"Ga": 11, "In": 17, "O": 63, "W": 7}, "structure": {"method": "A learned potential's quench, last relaxed in r²SCAN+rVV10 by our DFT code.", "cubic_cell_side_angstrom": 11.057, "positions_angstrom": {"Ga": [[4.17, 8.64, 9.65], [8.45, 5.22, 0.75], [4.13, 8.08, 7.12], [6.18, 6.74, 2.52], [0.76, 5.12, 4.16], [1.85, 2.55, 9.45], [1.44, 4.23, 6.95], [2.78, 7.53, 4.43], [3.65, 6.67, 1.39], [1.84, 0.6, 1.28], [3.94, 4.67, 4.8]], "In": [[6.41, 6.68, 9.87], [1.98, 2.22, 4.44], [3.54, 5.06, 9.95], [0.32, 10.56, 9.79], [10.41, 10.88, 2.75], [9.87, 4.15, 8.7], [6.73, 3.56, 10.02], [4.54, 3.12, 1.86], [1.13, 8.24, 1.17], [4.83, 3.06, 7.27], [8.38, 10.45, 5.19], [9.36, 7.88, 3.39], [6.9, 5.51, 5.08], [4.27, 1.07, 10.33], [4.33, 10.0, 1.89], [9.43, 1.7, 0.37], [1.1, 7.05, 9.03]], "O": [[5.43, 4.92, 9.11], [2.0, 0.83, 10.12], [10.06, 5.91, 1.3], [2.35, 5.78, 4.92], [0.65, 3.04, 8.22], [8.13, 5.27, 9.89], [8.09, 3.52, 1.39], [2.42, 9.86, 1.14], [8.65, 9.87, 3.27], [1.62, 8.76, 5.34], [2.79, 8.29, 8.45], [3.45, 3.36, 3.58], [6.6, 2.33, 8.19], [2.23, 0.58, 5.78], [10.55, 6.4, 4.62], [4.78, 10.12, 10.51], [0.62, 3.6, 5.17], [6.92, 6.22, 0.94], [10.76, 3.32, 0.38], [2.44, 7.35, 2.66], [6.33, 9.98, 5.24], [2.03, 3.83, 10.8], [10.98, 8.83, 2.65], [0.68, 10.25, 7.71], [5.29, 5.49, 3.6], [0.07, 0.34, 0.72], [8.05, 1.45, 4.63], [4.26, 7.11, 10.65], [8.19, 6.12, 6.71], [9.32, 1.62, 2.45], [9.12, 2.59, 7.3], [4.3, 7.66, 5.41], [9.3, 8.39, 5.57], [7.57, 6.96, 3.69], [9.7, 0.62, 9.26], [4.19, 4.97, 1.0], [10.78, 5.25, 6.99], [5.46, 7.98, 8.4], [8.12, 11.01, 7.14], [4.91, 7.97, 2.07], [1.02, 4.75, 2.39], [10.96, 5.47, 9.92], [5.05, 1.43, 5.82], [3.92, 10.51, 3.9], [7.18, 8.55, 10.53], [0.46, 8.6, 10.3], [3.68, 2.58, 8.96], [5.55, 2.46, 0.14], [8.74, 10.62, 0.52], [10.63, 10.87, 5.15], [2.28, 5.46, 8.23], [1.81, 6.38, 0.28], [8.63, 2.72, 9.82], [3.0, 3.45, 6.22], [4.06, 10.01, 6.91], [6.18, 2.46, 3.01], [3.59, 1.2, 1.34], [7.0, 0.4, 9.71], [1.2, 0.91, 3.03], [6.25, 10.67, 1.53], [8.25, 4.15, 4.17], [10.52, 7.68, 7.79], [5.35, 4.63, 6.06]], "W": [[4.78, 10.78, 5.46], [7.92, 2.62, 3.29], [0.52, 4.88, 0.62], [9.82, 6.81, 6.4], [7.1, 10.25, 11.05], [8.28, 1.35, 8.23], [1.04, 10.33, 6.0]]}}, "density": {"method": "The volume that VASP's r²SCAN+rVV10 gave after the learned potential's quench.", "known_error": "It was 4% from the measured density (root mean square) in 45 oxide glasses and dense films.", "g_per_cm3": 6.16}, "thermal_conductivity": {"method": "Calculated by the harmonic theory of Allen and Feldman, in r²SCAN+rVV10 without spin, by our plane-wave PAW DFT code. That relaxed the cell's atoms again at its volume, to 0.003 eV/Å, and found its force constants by perturbation theory, at 500 eV and Γ. They were interpolated to 4×4×4 wavevectors, with the long-ranged forces of the Born charges. A mode's diffusivity sums its couplings to the others by the heat flux, and we gave that sum's delta function a Gaussian's standard deviation of 1 meV, which is four spacings of the lower half of the modes. The modes have Bose–Einstein statistics, and the structure is frozen at every temperature. Anharmonicity, the long free paths of sound waves, any electrons' heat and a film's interfaces are left out.", "known_error": "It usually reads low, and it failed its check on films. For about 55 bulk oxide glasses at room temperature, it gave a median 0.8 of the measured value, and 0.65 to 1.1 for eight in ten. About a quarter of those were measured as diffusivities, which we multiplied by our own heat capacities. For 19 oxide and nitride films the median was 0.8 too, but that range was 0.5 to 1.6, and it predicted the changes between one laboratory's films no better than assuming none. In–Zn and In–Ga–Zn oxides read 0.45 to 0.75, and no oxide of Hf or Zr could be checked. Other temperatures are nearly unchecked, and the cold values can be much lower still, as Si₃N₄'s was at 100 K.", "cautions": ["Some of these results are doubtful; see the notes after them."], "at_300_k_w_per_m_k": 0.628, "along_x_y_and_z_at_300_k_w_per_m_k": [0.662, 0.614, 0.608], "by_temperature_w_per_m_k": {"100 K": 0.379, "150 K": 0.482, "200 K": 0.549, "250 K": 0.595, "300 K": 0.628, "400 K": 0.669, "500 K": 0.692, "600 K": 0.706}, "notes_on_the_results": {"cautions": ["In this cell, some interpolated modes away from Γ are imaginary, and are left out."]}}, "dielectric_response": {"method": "Perturbation theory in r²SCAN+rVV10 by our DFT code, on a shifted 2×2×2 mesh, with the ions' part from the harmonic modes at Γ. One soft mode can dominate that part in a cell.", "known_error": "These weren't themselves checked against measurements. In 356 oxide cells both constants were a median 2% above those of a method in VASP, whose static constant erred by about 25% against measured oxides. That one was 1.6 to 1.8 times too high for five of nine films with much La or Zr, and only 0.4 to 0.6 of the four highest measured constants, those of Nb₂O₅, SrTa₂O₆, LaLuO₃ and a bismuth borate.", "electronic_dielectric_constant": 3.85, "static_dielectric_constant": 12.8, "mean_born_charges_e": {"Ga": 2.92, "In": 3.43, "O": -2.01, "W": 5.15}}, "run_times": ["r²SCAN+rVV10 relaxation, perturbation theory with a field and Allen–Feldman sums in our DFT code (98 atoms): 615 s on 16 vCPUs (AMD EPYC)."]}